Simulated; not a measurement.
{"material": "Pm-3m TaIr₃(111) on Fd-3m PrPt₂(111)", "family": "joints between two conductors", "design": {"substrate": "PrPt2", "film": "TaIr3", "fit": 1}, "method": "One abrupt interface between two stoichiometric slabs in vacuum, at 0 K, with the film strained to the substrate. Indices are on the axes of each space group's standard setting. Each crystal was relaxed beforehand in r²SCAN+rVV10 in VASP. The learned potential PET-MAD ranked its faces and endings, and with D3 chose the arrangement, and but for magnetic metals and some other magnets set the film's thinning and inner displacements and each slab's far face, which DFT holds as they are. r²SCAN+rVV10 in our DFT code (PAW, 480 eV, dipole correction) relaxed up to 6 Å on each side of the interface, and the same atoms of each slab alone, for up to three pairs of endings. The values are those of the pair with the highest work of separation less the cost of its two cuts, which is the potential's less what the bare slabs gain in DFT.", "check_against_measurements": {"summary": "The works were compared with published values for 30 pairs. The 6 pairs of solid elements, whose values rest on estimated surface energies, were 0.27 J/m² off (root mean square), but the 24 of a metal on a carbide, nitride or boride, mostly measured as liquid drops and then raised by 28% (the median by which the solid metals' calculated surface energies exceed their liquids' measured surface tensions), were 1.3 J/m² too high on average, and their differences hardly beat predicting none (1.15 against 1.26 J/m²). The work functions of 41 faces, nearly all of elements, were 0.31 eV off, and 0.11 eV too low on average. Works between other compounds, and the distance, are unchecked. About a fifth of the library was added after this comparison: most of its magnets, ordered alloys and semimetals, every crystal of over 24 atoms, and those with Pr, Nd or a noble gas.", "properties": {"work of separation": {"bar": "missed, with an error in a change of 1.18 J/m², against a bar of 0.45 and 1.44 for predicting no change", "least_change_taken_as_resolved": "1.45 J/m²"}, "contact potential": {"bar": "missed, with an error in a change of 0.41 eV, against a bar of 0.30 and 0.82 for predicting no change", "least_change_taken_as_resolved": "0.45 eV"}}}, "warnings": ["The 4f electrons of Pr are held in the core, as for a trivalent atom, by pslibrary's PAW files with an added f projector that was set by agreement with VASP.", "Nothing tests how far the two crystals would react in time, or whether this interface could be grown. Other faces, endings or oxygen contents can give very different values."], "substrate": {"formula": "PrPt2", "space_group": "Fd-3m", "lattice_lengths_A": [7.769, 7.769, 7.769], "face": "(111)", "cells_in_the_ending": 1, "outer_planes_before_relaxing": "Pt, Pr at 0.6 Å, Pt₃ at 2.2 Å", "on_the_relaxed_bare_face": "each element's outermost atom lies at a depth of 0.0 Å for Pt and 0.4 Å for Pr", "bare_work_function_eV": 3.98}, "film": {"formula": "TaIr3", "space_group": "Pm-3m", "lattice_lengths_A": [3.886, 3.886, 3.886], "face": "(111)", "cells_in_the_ending": 1, "outer_planes_before_relaxing": "TaIr₃, TaIr₃ at 2.2 Å", "on_the_relaxed_bare_face": "each element's outermost atom lies at a depth of 0.0 Å for Ir and 0.0 Å for Ta", "note": "The lattice lengths are the unstrained crystal's, and the bare levels the strained film's.", "bare_work_function_eV": 5.44}, "fit": "1 cell of TaIr₃(111) on 1 of PrPt₂(111), with [01-1] along [10-1], in 26.1 Å² and 42 atoms; the film is strained by +0.0% and +0.0% in the plane and +0.2% along its normal", "values": {"work_of_separation_J_per_m2": 3.95, "shortest_distance_across_A": 2.72, "contact_potential_eV": 1.45}, "standard_errors": {"work_of_separation_J_per_m2": 0.07, "contact_potential_eV": 0.19, "shortest_distance_across_A": 0.04}, "definitions": {"work_of_separation_J_per_m2": "The energy to part the interface into two relaxed slabs, with the film still strained.", "shortest_distance_across_A": "The shortest distance between an atom of the substrate and one of the film.", "contact_potential_eV": "The film's work function less the substrate's, on the bare faces that join.", "standard_errors": "Rough allowances for tied endings, a field in a slab, charge in r²SCAN's bands or a semimetal's gap on the k-mesh. They aren't statistical, and leave out the method's own error."}, "search": ["the learned potential PET-MAD, with D3's dispersion, relaxed 48 placings of 3 pairs of endings, and has a work of separation of 4.01 J/m² for this one", "PrPt₂ ends, before relaxing and in one cell of its face, in Pt, Pr at 0.6 Å, Pt₃ at 2.2 Å", "TaIr₃ ends, before relaxing and in one cell of its face, in TaIr₃, TaIr₃ at 2.2 Å", "the potential has no spin, and was given La in place of Pr"], "other_endings": ["in the same DFT with PrPt₂ ending in Pr, Pt at 0.6 Å, Pr at 1.1 Å, Pt₃ at 2.8 Å, which ranks 0.27 J/m² behind: contact potential +1.83 eV and work of separation 3.81 J/m², with a bare work function of 3.60 eV for PrPt₂ and Ir–Pr nearest across (its joined cell's furthest atom, of Pr, moved 0.46 Å)", "in the same DFT with PrPt₂ ending in Pr, Pt₃ at 1.7 Å, which ranks 1.43 J/m² behind: contact potential +2.95 eV and work of separation 2.52 J/m², with a bare work function of 2.48 eV for PrPt₂ and Ir–Pr nearest across (its joined cell's furthest atom, of Pt, moved 0.10 Å)", "another pair of endings ties with the first, in this ranking or in the potential's alone, so its values could have come first"], "bonding": "shortest distance across 2.72 Å (Ir–Pt, the film's atom first); contacts within 1.17 times their covalent radii and 0.7 Å of both atoms' shortest: Ir–Pt 11.5 per nm² at 2.72 Å, Ir–Pr 11.5 per nm² at 3.01 Å", "structure": {"cell_A": [[5.493, 0.0, 0.0], [-2.747, 4.757, 0.0], [0.0, 0.0, 40.32]], "symbols": "Pr Pt Pt Pt Pr Pt Pr Pt Pt Pt Pr Pt Pr Pt Pt Pt Pr Pt Ta Ir Ir Ir Ta Ir Ir Ir Ta Ir Ir Ir Ta Ir Ir Ir Ta Ir Ir Ir Ta Ir Ir Ir", "substrate_atoms": 18, "positions_from_the_learned_potential_A": [[-0.0, 0.01, 7.11], [1.39, 2.38, 8.63], [4.12, 2.37, 8.63], [2.75, 0.01, 8.63], [0.0, 0.0, 10.39], [-0.0, 3.17, 10.9], [2.74, 1.59, 11.47], [-1.37, 3.96, 13.16], [1.37, 3.96, 13.16], [0.0, 1.59, 13.16], [2.74, 1.59, 14.88], [-0.0, 0.0, 15.39], [-0.01, 3.18, 16.07], [4.12, 0.8, 17.63], [1.37, 0.79, 17.64], [2.74, 3.18, 17.63], [0.0, 3.18, 19.53], [2.75, 1.59, 19.84], [0.01, 3.17, 33.17], [2.76, 3.15, 33.21], [1.4, 0.81, 33.21], [4.11, 0.81, 33.21], [2.75, 1.59, 31.08], [0.01, 1.59, 31.01], [1.38, 3.97, 31.01], [-1.37, 3.97, 31.01], [0.01, 0.0, 28.76], [2.75, 0.01, 28.76], [-1.37, 2.38, 28.76], [1.38, 2.38, 28.76], [0.01, 3.18, 26.56], [2.76, 3.18, 26.52], [1.38, 0.8, 26.52], [4.13, 0.8, 26.52], [2.75, 1.59, 24.27], [0.01, 1.58, 24.26], [1.39, 3.97, 24.26], [-1.38, 3.97, 24.26], [0.01, 0.0, 22.06], [2.76, 0.03, 22.05], [4.11, 2.37, 22.05], [1.4, 2.37, 22.05]], "relaxed_positions_A": [[-0.0, 0.01, 7.11], [1.39, 2.38, 8.63], [4.12, 2.37, 8.63], [2.75, 0.01, 8.63], [0.0, 0.0, 10.39], [0.0, 3.17, 10.9], [2.74, 1.59, 11.47], [-1.37, 3.96, 13.16], [1.37, 3.96, 13.16], [0.0, 1.59, 13.16], [2.74, 1.59, 14.87], [-0.01, 0.01, 15.37], [-0.0, 3.18, 16.03], [4.13, 0.79, 17.6], [1.37, 0.79, 17.6], [2.75, 3.18, 17.59], [-0.0, 3.18, 19.48], [2.74, 1.59, 19.78], [0.01, 3.17, 33.13], [2.76, 3.15, 33.17], [1.4, 0.8, 33.17], [4.11, 0.8, 33.17], [2.76, 1.58, 31.04], [0.01, 1.59, 30.97], [1.38, 3.96, 30.97], [-1.36, 3.96, 30.97], [0.01, -0.0, 28.72], [2.76, 0.0, 28.72], [-1.36, 2.38, 28.72], [1.38, 2.38, 28.72], [0.01, 3.17, 26.51], [2.75, 3.17, 26.48], [1.38, 0.8, 26.48], [4.13, 0.8, 26.48], [2.75, 1.59, 24.22], [0.01, 1.58, 24.23], [1.39, 3.97, 24.23], [-1.37, 3.97, 24.23], [0.0, 0.0, 22.05], [2.75, 0.04, 22.02], [4.1, 2.37, 22.02], [1.41, 2.37, 22.02]], "largest_force_eV_per_A": 0.015}, "run_times": ["structure search with the learned potential PET-MAD and D3 (42 atoms): 147 s on 16 vCPUs (AMD EPYC).", "r²SCAN+rVV10 relaxation of a slab in our DFT code, 5 runs (18 to 42 atoms): 56 to 155 s each on 16 vCPUs (AMD EPYC, Intel Xeon).", "r²SCAN+rVV10 single point of a slab in our DFT code, 5 runs (18 to 42 atoms): 23 to 309 s each on 16 vCPUs (AMD EPYC, Intel Xeon).", "r²SCAN+rVV10 relaxation of a slab in our DFT code, 2 runs (18 atoms): 112 to 163 s each on 16 vCPUs (AMD EPYC, Intel Xeon).", "r²SCAN+rVV10 single point of a slab in our DFT code, 2 runs (18 atoms): 54 to 126 s each on 16 vCPUs (AMD EPYC, Intel Xeon)."]}